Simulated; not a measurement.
{"formula": "CsScNpSe5", "space_group": "Cmcm", "property": "relaxed structure and formation energy", "method": {"name": "r²SCAN+rVV10", "program": "dft", "known_error": "On compounds of Pa to Cm in our tests, with or without rVV10, it missed over 50 measured formation enthalpies by 0.07 to 0.08 eV per atom and 147 volumes by 2.2% on average."}, "notes": ["A learned potential took the relaxation's first steps, and DFT finished it. No distortion of lower symmetry was looked for, except any that an order of spins or orbitals brings, so the crystal may be unstable against one.", "The values with spin–orbit coupling rest on a further run, with no atom moved and the spins started along c. All the others leave it out. With Pa to Cm we haven't tested the coupling's effect on the formation energy against measurement, and it can differ much between functionals and between programs.", "The hull is built from a list of measured and predicted phases of these elements, in the same method. Most of those were relaxed by a learned potential and then loosely by DFT, which in a few left the potential's cell as it was.", "In our tests the cohesive energies of 22 transition metals missed by 0.4 eV per atom on average, and a compound carries its elements' errors in proportion.", "In our tests the cohesive energies of Th to Cm missed by up to 1 eV per atom.", "A label such as Se1 counts that element's sites, in the structure's order.", "The formation energy is relative to bcc Cs, hcp Sc (ferromagnetic in r²SCAN+rVV10, unlike the real metal; the moments lower that metal by about 40 meV per Sc atom), α-Np and trigonal Se.", "Our list of phases has no other structure of this formula, so none was compared.", "A partly filled 5f shell has several states in r²SCAN, and a calculation can end in one that is up to 0.1 eV per atom above the lowest, with another gap and another ranking of the magnetic orders.", "The moments on neptunium are the spins alone, without the orbital moment, which opposes the spin and is usually as large or larger. The real moments on neptunium, and their order, may be quite different, or they may vanish.", "Neptunium has no stable isotope, so this crystal is radioactive.", "r²SCAN+rVV10 can choose the wrong magnetic order, or give one to a crystal that really has none."], "caution": "Some of these results are doubtful; see the notes after them.", "structure": {"cell": {"a": 4.038, "b": 21.338, "c": 10.614}, "sites": [["Cs", "4c", 0, 0.1605, 0.25], ["Sc", "4a", 0, 0, 0], ["Np", "4c", 0, 0.382, 0.25], ["Se", "4c", 0, 0.9791, 0.25], ["Se", "8f", 0, 0.2013, 0.6389], ["Se", "8f", 0, 0.4152, 0.5153]], "relaxed_in": "r²SCAN+rVV10", "before_relaxation": {"source": "a guess, made by putting other elements into another crystal's structure, and relaxing or resizing it with learned potentials", "space_group": "Cmcm", "cell": {"a": 4.039, "b": 21.729, "c": 10.765}, "sites": [["Cs", "4c", 0, 0.1613, 0.25], ["Sc", "4a", 0, 0, 0], ["Np", "4c", 0, 0.3836, 0.25], ["Se", "4c", 0, 0.9795, 0.25], ["Se", "8f", 0, 0.1995, 0.6407], ["Se", "8f", 0, 0.4159, 0.5131]]}}, "values": {"formation_energy_eV_per_atom": -1.598, "energy_above_hull_meV_per_atom": 0, "cohesive_energy_eV_per_atom": 4.53, "band_gap_eV": 0.19, "gap_is_direct": false, "least_direct_gap_eV": 0.37, "density_g_per_cm3": 5.88, "volume_Å3_per_atom": 28.58, "magnetic_order": "ferromagnetic", "kind_of_order_is_decided_in_this_method": false, "net_moment_μB_per_formula_unit": 3.0, "formation_energy_with_spin_orbit_eV_per_atom": -1.593, "band_gap_with_spin_orbit_eV": 0.21, "dimensions_of_bonding": 3, "is_polar": false, "nearest_neighbours_Å": {"Se–Se": 2.36, "Sc–Se": 2.69, "Np–Se": 2.89, "Cs–Se": 3.59}, "neighbours": {"Cs": "11 Se at 3.59 to 4.22 Å and 2 Cs at 4.04 Å", "Sc": "6 Se (2 at 2.69 and 4 at 2.72 Å) [ScSe₆ octahedron, angles 84 to 96°]", "Np": "8 Se (2 at 2.89, 2 at 2.90 and 4 at 2.94 Å)", "Se1": "2 Sc at 2.69 Å, 2 Np at 2.89 Å and 1 Cs at 3.87 Å", "Se2": "1 Se at 2.36 Å, 2 Np at 2.94 Å and 3 Cs (2 at 3.76 and 1 at 4.22 Å)", "Se3": "2 Sc at 2.72 Å, 1 Np at 2.90 Å and 2 Cs at 3.59 Å"}, "lowest_mixture_of_other_formulas": [{"formula": "CsNp2Se6", "space_group": "Immm", "share_of_atoms": 0.562, "formation_energy_eV_per_atom": -1.413, "structure_is_by_analogy": true}, {"formula": "CsSc3Se5", "space_group": "Pnma", "share_of_atoms": 0.375, "formation_energy_eV_per_atom": -1.97, "structure_is_by_analogy": true}, {"formula": "Cs2Se5", "space_group": "P2_12_12_1", "share_of_atoms": 0.036, "formation_energy_eV_per_atom": -0.75, "structure_is_from": "the Materials Project"}, {"formula": "Cs2Se3", "space_group": "Cmc2_1", "share_of_atoms": 0.026, "formation_energy_eV_per_atom": -1.013, "structure_is_from": "the Materials Project"}], "energy_above_that_mixture_meV_per_atom": -11}, "notes_on_the_results": {"notes": ["Through its 6 Se, Sc shares edges with 2 Sc and 4 Np, and corners with 2 Sc (Sc–Se–Sc 161°). Through its 8 Se, Np shares faces with 2 Np, and edges with 4 Sc. That count leaves out Cs.", "The relaxed crystal is itself among the listed phases, one built by analogy with a form of CsScUSe₅.", "The magnetic order is undecided, since the lowest states are too close to rank with confidence.", "The gap depends on the order: in r²SCAN+rVV10 and on the same k-points, another state, with opposed spins and no net moment, has a gap that is 0.23 eV wider.", "The band gap is indirect, from Γ to the zone-boundary point k = (0.5, 0.5, 0.5). Both edges of the gap belong to the majority spin. The least direct gap within one spin lies at Γ. r²SCAN puts the filled 5f levels of neptunium too high and the empty ones too low, so the real gap may be much wider than r²SCAN's. Here k is in the reciprocal axes of the conventional cell.", "Spin–orbit coupling changes the gap by at most a third, and on average narrows the direct gaps by under a third of the least one, so the bands are taken not to be inverted by it."]}, "run_times": {"relaxation_and_ground_state": ["The learned potential PET-OMat, first guess at the structure, which DFT may not use (16 atoms): 13 s on 4 vCPUs (AMD EPYC).", "r²SCAN+rVV10 single point (16 atoms, 24 k-points, spin-polarised): 3.6 min on 4 vCPUs (Intel Xeon).", "r²SCAN+rVV10 single point, 14 runs (spin-polarised): from 39 s (16 atoms, 40 k-points, light settings) to 4.6 min (64 atoms, 10 k-points, light settings) on 16 vCPUs (Intel Xeon), summing to 23 min.", "r²SCAN+rVV10 single point (64 atoms, 40 k-points, spin-polarised): 12 min on 32 vCPUs (Intel Xeon).", "r²SCAN+rVV10 relaxation (16 atoms, 40 k-points, spin-polarised, 7 steps): 4.6 min on 16 vCPUs (Intel Xeon).", "r²SCAN+rVV10 single point with band energies, 3 runs (16 atoms, spin-polarised): from 65 s (24 k-points, bands at 16 k-points) to 3.2 min (160 k-points, bands at 88 k-points) on 16 vCPUs (Intel Xeon), summing to 6.3 min.", "r²SCAN+rVV10+SOC single point with band energies, 2 runs (16 atoms, 24 k-points): 5.3 min (bands at 16 k-points) and 29 min (with a search for the band edges over many further k-points) on 16 vCPUs (Intel Xeon).", "Together these used 25 vCPU-hours."]}}